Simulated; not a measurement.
{"formula": "Ca2PdAl3", "space_group": "P6_3/mmc", "property": "orbital make-up of the electronic states", "method": {"name": "r²SCAN, with Löwdin's projections of the states", "program": "our DFT code", "known_error": "In our tests on 61 crystals, our DFT code and VASP agreed within 0.05 eV on a centre and 1 point on a share nine times in ten, but another choice of orbitals often changes a share by 10 to 60% of itself, and typically moves a centre by 0.1 eV, or by 0.3 for an early metal's d and 0.7 for a metal's p."}, "notes": ["Our DFT code projects the states on free atoms' orbitals, made orthogonal by Löwdin's method, and our own script averages over energy, so counts and shares are approximate.", "A shell's centre is the mean energy of the middle 80% of its filled states, over all its element's atoms, and its marks are the means around their 10% and 90% points. Its count includes its share of the bonds, so a formally empty shell has one too.", "Energies are from the Fermi level, and states are counted down to −12 eV, or −17 for Al 3p. A shell may have gaps between its marks, so its centre is a mean and needn't be a level. Weight in a distant band can pull a mark far out, and the centre too.", "Densities of states are of both spins, and are converged to about 5%, except beside narrow peaks and in dips. Those at the Fermi level are averaged over about 0.1 eV, so beside a steep edge they take in its tail.", "The rest of the states lies in shells that aren't named, such as most elements' outer s, or in no orbital, as between the atoms. Most metals' empty p shells aren't projected on, so their neighbours' counts and shares take in part of that weight.", "The empty d shell of Ca is projected on for the shares, and not for the counts.", "The d shell of Ca is wide enough to take in part of the neighbours' states, so its weight at the Fermi level can be too high."], "structure": {"cell": {"a": 5.593, "c": 8.895}, "sites": [["Ca", "4f", "1/3", "2/3", 0.0589], ["Pd", "2a", 0, 0, 0], ["Al", "6h", 0.8365, 0.673, 0.25]], "relaxed_in": "r²SCAN", "starting_structure": "a calculated one from the Alexandria database"}, "values": {"filled_shells": {"Pd 4d": {"electrons_per_atom": 9.4, "centre_eV": -3.45, "lower_mark_eV": -4.5, "upper_mark_eV": -2.4}, "Al 3p": {"electrons_per_atom": 2.7, "centre_eV": -2.58, "lower_mark_eV": -6.2, "upper_mark_eV": -0.4}}, "states_at_the_fermi_level_per_eV_per_atom": 0.36, "mean_states_per_eV_per_atom_in_ranges_from_the_fermi_level": {"−1.5 to 0 eV": 0.47, "−0.3 to 0 eV": 0.41, "0 to 0.3 eV": 0.34, "0 to 1.5 eV": 0.44}, "shares_at_the_fermi_level_percent": {"Al 3p": 52, "Ca 3d": 27, "Pd 4d": 7, "the rest": 14}, "states_at_the_fermi_level_per_eV_per_atom_of_its_element": {"Ca 3d": 0.29, "Pd 4d": 0.15, "Al 3p": 0.38}}, "ground_state": {"method": "r²SCAN", "program": "our DFT code", "energy_above_hull_meV_per_atom": 0, "magnetic_order": "none"}, "notes_on_the_results": {"notes": ["Within 1.5 eV of the Fermi level the density of states, per eV and atom and averaged over about 0.1 eV, is highest (0.66) at +1.45 eV. Within 1.5 eV of the Fermi level it is lowest (0.27) at +0.50 eV."]}, "run_times": {"this_property": ["Our DFT code, r²SCAN single point with density of states, 2 runs (12 atoms, 256 k-points, 1,568-point k-mesh for the density of states): 16 to 17 s each on 16 vCPUs (AMD EPYC).", "Of these, the runs added for the analysis of the shells (methods run: r²SCAN) used 4.3 vCPU-minutes.", "Of these, the runs added for the analysis of the Fermi level (methods run: r²SCAN) used 4.5 vCPU-minutes.", "A calculation may also rest on runs that weren't added for it."]}}